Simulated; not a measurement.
{"formula": "Cs3Pa3US8", "space_group": "R-3m", "property": "band gap", "method": {"name": "HSE06, without phonons or spin–orbit coupling", "program": "dft", "known_error": "In our tests HSE06 left no gap in two magnets that are measured to have one of about 1 eV or more."}, "notes": ["The calculation keeps the crystal's symmetry, so it could miss a gap that needs orbitals or charges to order, or atoms to pair.", "The remaining notes are on the crystal's structure and ground state.", "Few compounds of Pa have been made, so a missing competing phase is likelier than usual.", "A partly filled 5f shell has several states in r²SCAN, and a calculation can end in one that is up to 0.1 eV per atom above the lowest, with another gap and another ranking of the magnetic orders.", "The ground state's moments on protactinium and uranium are the spins alone, without the orbital moments that spin–orbit coupling brings. The real moments on protactinium and uranium, and their order, may be quite different, or they may vanish.", "r²SCAN puts the filled 5f levels of protactinium and uranium too high and the empty ones too low, which can close a gap.", "r²SCAN+rVV10 can give a metal moments that are too large, or that the real one lacks, and can choose the wrong order."], "caution": "Some of these results are doubtful; see the notes after them.", "values": {"band_gap_eV": 0.0}, "structure": {"cell": {"a": 8.062, "c": 24.67}, "sites": [["Cs", "9d", 0.5, 0, 0.5], ["Pa", "9e", 0.5, 0, 0], ["U", "3a", 0, 0, 0], ["S", "6c", 0, 0, 0.2713], ["S", "18h", 0.1651, 0.8349, 0.6048]], "relaxed_in": "r²SCAN+rVV10", "starting_structure": "a calculated one from the Alexandria database"}, "ground_state": {"method": "r²SCAN+rVV10", "program": "dft", "energy_above_hull_meV_per_atom": 48, "band_gap_eV": 0.0, "band_gap_with_spin_orbit_eV": 0.0, "magnetic_order": "antiferromagnetic", "kind_of_order_is_decided_in_this_method": false}, "notes_on_the_results": {"notes": ["HSE06's state is the lower of two that were found with the d or f orbitals filled differently, by 12 meV per atom.", "The remaining notes are on the crystal's structure and ground state.", "The magnetic order is undecided, since the lowest states are too close to rank with confidence."]}, "run_times": {"this_property": ["HSE06 single point with band energies, 3 runs (30 atoms, 25 k-points, bands at 3 k-points, spin-polarised): 20 min to 3.6 h each on 32 vCPUs (Intel Xeon), summing to 4.4 h.", "PBEsol+U single point, 3 runs (30 atoms, 4 k-points, spin-polarised): 1.7 to 5.1 min each on 4 vCPUs (Intel Xeon), summing to 9.7 min.", "PBEsol+U single point (30 atoms, 4 k-points, spin-polarised): 6.0 min on 16 vCPUs (Intel Xeon).", "PBEsol+U search for the lowest filling of the orbitals (30 atoms, 4 k-points, spin-polarised, light settings): 4.8 min on 4 vCPUs (Intel Xeon).", "HSE06 single point with band energies, with its SCF unconverged, 2 runs (30 atoms, 25 k-points, bands at 3 k-points, spin-polarised): 12 to 22 min each on 32 vCPUs (Intel Xeon).", "Together these used 160 vCPU-hours."]}}